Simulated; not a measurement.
{"formula": "MoSe2", "space_group": "P6_3/mmc", "property": "spin–orbit splittings at the band edges", "method": {"name": "r²SCAN with spin–orbit coupling", "program": "dft", "known_error": "In our tests on 11 semiconductors with no atom heavier than tellurium, r²SCAN's split-off energies were typically 5% under the measured ones (in Carrier and Wei, arXiv:cond-mat/0403409), while its gaps are usually too narrow, and its spin splittings have had only one test against measurement (Sakano et al., arXiv:1205.3005)."}, "notes": ["The bands, and so the gap, were made self-consistent with spin–orbit coupling, with no atom moved.", "The crystal has an inversion, which with time reversal keeps every level twofold, so no band's spins are split.", "Coordinates of k are in the reciprocal axes of the conventional cell."], "caution": "The crystal's structure or ground state is in some doubt; see the notes after the results.", "values": {"r²SCAN_gap_without_the_coupling_eV": 1.0, "r²SCAN_gap_with_the_coupling_eV": 0.99, "valence_top_at": "Γ", "conduction_bottom_at": "near k = (0.18, 0.18, 0)", "valence_spin_splitting_meV": 0, "valence_spin_splitting_coefficient_α_eV_Å": 0, "conduction_spin_splitting_meV": 0, "conduction_spin_splitting_coefficient_α_eV_Å": 0}, "measured": ["The measured band gap is 1.08 eV, an indirect gap, at room temperature, by photocurrent spectroscopy, on a bulk sample, taken here to be of the form with space group P6_3/mmc (quoted by Vishwanath et al., arXiv:1412.5728, 2014).", "A measured gap includes the effects of vibrations and of spin–orbit coupling, which usually narrow it, and an optical one is lower again by the exciton's binding. Where the gap is indirect, a value that isn't said to be direct or indirect may be the lowest direct gap.", "Measured: band gap 1.1 eV (indirect).", "Measured: band gap 1.08 eV (2H, 300 K, photocurrent spectroscopy).", "Measured: band gap 1.09 eV (2H, bulk)."], "structure": {"cell": {"a": 3.305, "c": 13.092}, "sites": [["Mo", "2c", "1/3", "2/3", 0.25], ["Se", "4f", "1/3", "2/3", 0.6234]], "relaxed_in": "r²SCAN+rVV10", "starting_structure": "a calculated one from the Materials Project"}, "ground_state": {"method": "r²SCAN+rVV10", "program": "dft", "energy_above_hull_meV_per_atom": 0, "magnetic_order": "none"}, "notes_on_the_results": {"notes": ["Without the coupling, neither edge is a threefold level that lies clear of the other bands, so no split-off energy is given.", "The remaining notes are on the crystal's structure and ground state.", "At its size, the gap in r²SCAN+rVV10 is typically 20 to 40% too narrow, by our tests, and can be under half the real one."]}, "run_times": {"this_property": ["r²SCAN single point, 2 runs (6 atoms): 7 s (98 k-points) and 13 s (363 k-points) on 4 vCPUs (Intel Xeon).", "r²SCAN single point with band energies, 2 runs (6 atoms, 98 k-points): 4 s (bands at 70 k-points) and 11 s (bands at 18 k-points) on 4 vCPUs.", "r²SCAN+SOC single point with band energies (6 atoms, 98 k-points, with a search for the band edges): 56 s on 16 vCPUs (Intel Xeon).", "Together these used 17 vCPU-minutes."]}}